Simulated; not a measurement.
{"material": "amorphous Mg₀.₇Y₀.₃O₀.₈₄N₀.₂₁ on 4H-SiC", "family": "amorphous insulators on GaN and silicon carbide", "design": {"channel": "4H-SiC", "host": "Mg", "guest": "Y", "share": 0.3, "nitrogen": 0.2}, "what": "one cell of amorphous Mg₀.₇Y₀.₃O₀.₈₄N₀.₂₁", "formula": "Mg42Y18N12O51", "method": "Quenched from the melt with the learned potential PET-MAD, which also gave the vibrations, and relaxed with its cell in r²SCAN (our DFT code). The gap with vibrations is from one snapshot, so its difference from the gap at rest is noisy. A gap is at Γ. It passes over one filled level for every 20 anions, and up to as many empty ones that are spread over fewer than ten atoms. The optical permittivity is from r²SCAN in VASP.", "check_against_measurements": {"summary": "Barriers for holes were compared with 18 photoemission values from three groups, mostly of simple oxides on GaN. A change of insulator within one group's values was 0.63 eV off, against 1.03 eV for predicting no change, but among the metal oxides alone it was hardly better than predicting no change. Barriers for electrons failed the same check (1.6 eV off, no better than no change), and oxynitrides, the interface's own dipole and the other properties are unchecked.", "properties": {"barrier for holes": {"bar": "missed, with an error in a change of 0.63 eV, where 0.5 was allowed and predicting no change gives 1.03", "least_change_taken_as_resolved": "0.65 eV"}}, "failed": {"barrier for electrons": "an error in a change of 1.63 eV, against a bar of 0.50 and 1.60 for predicting no change"}}, "known_limit": "Against 12 measured cases on GaN and SiC, ten of this method's conduction edges were within about 0.8 eV, as often high as low. MgO's was about 3 eV too low, and that of an oxide of Al and Ti 1.5 eV too high. So a change in the barrier for electrons between insulators was no better than predicting none.", "caveats": ["By our own rule, a cell is partly crystallised if its cations' strongest Bragg peak is over half a perfect crystal's. Glassy ones have 0.15 to 0.4 of it, and some lie between.", "The hybrid's gaps of these glasses can miss those of real films by about 2 eV either way. Silica's is 9.9 eV against a measured 8.9 (Afanas'ev and Stesmans, 2000), and MgO's barriers on GaN are 2.3 eV for holes and 0.1 for electrons, against a measured 1.2 and 2.8 (Supardan and colleagues, 2019)."], "quench_ps": 13.8, "partly_crystallised": false, "density_g_cm3": 3.559, "optical_permittivity_zz": 3.609, "gap_ev": {"r2scan": 2.371, "hse06": 3.098, "dielectric_dependent_pbe0": 4.02, "dielectric_dependent_pbe0_with_vibrations": 3.89}, "cations": {"Mg": {"anions_around": 4.167, "median_bond_angstrom": 2.035}, "Y": {"anions_around": 5.5, "median_bond_angstrom": 2.276}}, "largest_force_left_ev_angstrom": 0.039, "structure_from_learned_potential": {"lattice_angstrom": [[11.929, 0.0, 0.0], [0.0, 11.929, 0.0], [0.0, 0.0, 11.929]], "sites_fractional": [["Y", 0.13, 0.8924, 0.9352], ["O", 0.2851, 0.1683, 0.1555], ["N", 0.4371, 0.0285, 0.9542], ["O", 0.2712, 0.8041, 0.8643], ["O", 0.3775, 0.5946, 0.7822], ["O", 0.0861, 0.1665, 0.5575], ["O", 0.1312, 0.5751, 0.736], ["Mg", 0.3508, 0.7772, 0.0031], ["N", 0.8495, 0.3309, 0.4196], ["Y", 0.1033, 0.0789, 0.715], ["O", 0.7347, 0.2611, 0.674], ["N", 0.7482, 0.3984, 0.1697], ["N", 0.4735, 0.0028, 0.2278], ["O", 0.1507, 0.0676, 0.9053], ["Mg", 0.5067, 0.7042, 0.7724], ["O", 0.932, 0.9, 0.9258], ["Mg", 0.0464, 0.6002, 0.3712], ["Mg", 0.3146, 0.2911, 0.0524], ["Y", 0.1088, 0.8914, 0.2423], ["Y", 0.1063, 0.5157, 0.0702], ["O", 0.8762, 0.6112, 0.3153], ["Mg", 0.5419, 0.5249, 0.6066], ["Mg", 0.9337, 0.6873, 0.1724], ["Mg", 0.7701, 0.8592, 0.1676], ["Mg", 0.9484, 0.8368, 0.7593], ["Y", 0.1762, 0.1061, 0.4158], ["Mg", 0.8965, 0.7725, 0.4077], ["Y", 0.1026, 0.2347, 0.1864], ["O", 0.6181, 0.0522, 0.7839], ["Mg", 0.3663, 0.5153, 0.1122], ["Mg", 0.2803, 0.8661, 0.7155], ["Mg", 0.1026, 0.2544, 0.9061], ["Y", 0.7409, 0.9495, 0.8758], ["O", 0.6957, 0.9608, 0.0647], ["Y", 0.0222, 0.3322, 0.5039], ["Y", 0.5824, 0.173, 0.9213], ["Mg", 0.6626, 0.1149, 0.6392], ["O", 0.7746, 0.7137, 0.087], ["O", 0.5694, 0.3476, 0.8456], ["O", 0.9213, 0.8473, 0.24], ["Mg", 0.5043, 0.9344, 0.8132], ["O", 0.4399, 0.6104, 0.5145], ["Mg", 0.8716, 0.7319, 0.9518], ["N", 0.0968, 0.8956, 0.7171], ["Y", 0.4615, 0.1876, 0.2465], ["O", 0.2613, 0.7447, 0.5928], ["Mg", 0.0371, 0.5724, 0.5954], ["N", 0.2661, 0.6154, 0.0218], ["O", 0.8795, 0.6867, 0.7927], ["N", 0.6233, 0.8038, 0.8564], ["Mg", 0.7571, 0.1837, 0.3978], ["Mg", 0.3929, 0.0953, 0.5914], ["O", 0.4114, 0.372, 0.3671], ["Mg", 0.912, 0.0034, 0.3202], ["Mg", 0.7383, 0.7313, 0.7034], ["O", 0.9819, 0.6354, 0.013], ["O", 0.678, 0.8148, 0.2955], ["O", 0.3566, 0.6007, 0.2605], ["Y", 0.1115, 0.8386, 0.5341], ["Mg", 0.4671, 0.5277, 0.3736], ["O", 0.0093, 0.2036, 0.0394], ["Y", 0.9613, 0.517, 0.8163], ["Mg", 0.8775, 0.4304, 0.2813], ["Mg", 0.501, 0.2893, 0.4784], ["O", 0.9438, 0.9232, 0.4603], ["O", 0.9993, 0.399, 0.1787], ["O", 0.1412, 0.2801, 0.3611], ["Y", 0.3983, 0.4197, 0.8465], ["Mg", 0.5757, 0.3185, 0.6818], ["Mg", 0.6673, 0.3928, 0.3371], ["Y", 0.617, 0.9728, 0.3594], ["O", 0.5787, 0.2134, 0.1023], ["O", 0.4274, 0.4107, 0.6614], ["O", 0.6311, 0.5934, 0.7243], ["Y", 0.508, 0.7377, 0.2619], ["Mg", 0.7085, 0.565, 0.1534], ["O", 0.6023, 0.2311, 0.3585], ["O", 0.0107, 0.6965, 0.4956], ["Mg", 0.7837, 0.3828, 0.5704], ["O", 0.3639, 0.1131, 0.4308], ["Mg", 0.3109, 0.1049, 0.8669], ["N", 0.6064, 0.5751, 0.2977], ["O", 0.2942, 0.0492, 0.7085], ["Mg", 0.2433, 0.6973, 0.1745], ["Y", 0.285, 0.5611, 0.6122], ["O", 0.2322, 0.3957, 0.1524], ["O", 0.4762, 0.8508, 0.4134], ["Mg", 0.6229, 0.7117, 0.9971], ["O", 0.7707, 0.0668, 0.2732], ["Mg", 0.7155, 0.6663, 0.3861], ["O", 0.2764, 0.2731, 0.8923], ["N", 0.2052, 0.9201, 0.3936], ["Mg", 0.5992, 0.3843, 0.075], ["N", 0.1407, 0.4938, 0.4784], ["O", 0.7638, 0.7568, 0.5167], ["Mg", 0.9421, 0.0932, 0.943], ["Y", 0.8747, 0.339, 0.0375], ["O", 0.8086, 0.8978, 0.7099], ["N", 0.779, 0.163, 0.9549], ["O", 0.9327, 0.4491, 0.6369], ["O", 0.6208, 0.4093, 0.5235], ["O", 0.5188, 0.1877, 0.6062], ["O", 0.4965, 0.7767, 0.084], ["O", 0.6235, 0.5454, 0.0051], ["Mg", 0.3655, 0.9565, 0.3561], ["Mg", 0.2356, 0.6426, 0.853], ["Mg", 0.4168, 0.7733, 0.5413], ["Mg", 0.7221, 0.1185, 0.1208], ["O", 0.438, 0.3927, 0.0373], ["Mg", 0.8285, 0.2548, 0.8051], ["O", 0.0951, 0.6671, 0.2308], ["N", 0.2322, 0.8669, 0.106], ["Mg", 0.8072, 0.9185, 0.5526], ["O", 0.8174, 0.414, 0.8731], ["O", 0.0493, 0.4087, 0.9348], ["Y", 0.2438, 0.4258, 0.3357], ["Mg", 0.535, 0.943, 0.0751], ["Mg", 0.6715, 0.4907, 0.8567], ["O", 0.0551, 0.0702, 0.2691], ["O", 0.4464, 0.8429, 0.6881], ["Mg", 0.3296, 0.0156, 0.1025], ["O", 0.7161, 0.0462, 0.5016], ["O", 0.9818, 0.1872, 0.8052]]}, "structure_after_r2scan": {"lattice_angstrom": [[12.042, -0.16, -0.015], [-0.16, 11.57, 0.131], [-0.015, 0.131, 12.078]], "sites_fractional": [["Y", 0.1218, 0.873, 0.9471], ["O", 0.283, 0.1686, 0.1595], ["N", 0.4321, 0.0328, 0.9567], ["O", 0.2683, 0.8101, 0.8643], ["O", 0.3798, 0.5979, 0.7838], ["O", 0.085, 0.1605, 0.5544], ["O", 0.1353, 0.5674, 0.7352], ["Mg", 0.355, 0.7833, 0.9997], ["N", 0.8481, 0.3311, 0.4173], ["Y", 0.1012, 0.0825, 0.7188], ["O", 0.732, 0.2624, 0.6733], ["N", 0.7506, 0.3946, 0.1658], ["N", 0.4721, 0.0065, 0.2251], ["O", 0.1378, 0.0587, 0.9098], ["Mg", 0.5143, 0.6963, 0.7818], ["O", 0.9232, 0.9048, 0.9185], ["Mg", 0.0473, 0.5957, 0.3711], ["Mg", 0.3059, 0.2942, 0.054], ["Y", 0.1149, 0.8917, 0.2457], ["Y", 0.1072, 0.5281, 0.0705], ["O", 0.8783, 0.6115, 0.3136], ["Mg", 0.5428, 0.5284, 0.606], ["Mg", 0.9411, 0.6947, 0.1751], ["Mg", 0.7719, 0.8596, 0.1718], ["Mg", 0.9412, 0.8424, 0.7601], ["Y", 0.1862, 0.1122, 0.4185], ["Mg", 0.8978, 0.7679, 0.4077], ["Y", 0.1012, 0.2389, 0.188], ["O", 0.6182, 0.0537, 0.7863], ["Mg", 0.3701, 0.5165, 0.1127], ["Mg", 0.2684, 0.8737, 0.7164], ["Mg", 0.0985, 0.2642, 0.9082], ["Y", 0.7339, 0.9466, 0.8758], ["O", 0.6919, 0.9548, 0.0655], ["Y", 0.0212, 0.3275, 0.4995], ["Y", 0.5832, 0.1726, 0.9198], ["Mg", 0.6617, 0.1099, 0.638], ["O", 0.7803, 0.7125, 0.0867], ["O", 0.5684, 0.3483, 0.8417], ["O", 0.9255, 0.8506, 0.2401], ["Mg", 0.4928, 0.9409, 0.8151], ["O", 0.4412, 0.6145, 0.5141], ["Mg", 0.8764, 0.7335, 0.9548], ["N", 0.0897, 0.894, 0.7114], ["Y", 0.4674, 0.1959, 0.2293], ["O", 0.2588, 0.7442, 0.5985], ["Mg", 0.0481, 0.5697, 0.5921], ["N", 0.2715, 0.6173, 0.0203], ["O", 0.8764, 0.6815, 0.7986], ["N", 0.5959, 0.8115, 0.8699], ["Mg", 0.7589, 0.1808, 0.3936], ["Mg", 0.4021, 0.059, 0.6066], ["O", 0.4077, 0.3612, 0.3669], ["Mg", 0.917, 0.0048, 0.3194], ["Mg", 0.7507, 0.718, 0.6857], ["O", 0.0121, 0.6871, 0.0203], ["O", 0.6795, 0.8137, 0.2985], ["O", 0.3594, 0.5973, 0.262], ["Y", 0.109, 0.8414, 0.5346], ["Mg", 0.4782, 0.5134, 0.3867], ["O", 0.01, 0.2046, 0.0405], ["Y", 0.9613, 0.5116, 0.8026], ["Mg", 0.8766, 0.4287, 0.2761], ["Mg", 0.4827, 0.2503, 0.469], ["O", 0.9413, 0.9225, 0.4601], ["O", 0.9986, 0.4052, 0.1768], ["O", 0.1379, 0.2847, 0.3599], ["Y", 0.4008, 0.4184, 0.8479], ["Mg", 0.5706, 0.316, 0.6745], ["Mg", 0.6674, 0.3892, 0.3374], ["Y", 0.6155, 0.9786, 0.3548], ["O", 0.5896, 0.2098, 0.0968], ["O", 0.4261, 0.4134, 0.6666], ["O", 0.6324, 0.5955, 0.7239], ["Y", 0.5065, 0.7328, 0.2704], ["Mg", 0.7109, 0.5642, 0.1538], ["O", 0.6011, 0.2199, 0.3554], ["O", 0.0124, 0.693, 0.492], ["Mg", 0.7818, 0.3826, 0.5644], ["O", 0.372, 0.1105, 0.4429], ["Mg", 0.2987, 0.1038, 0.8737], ["N", 0.6079, 0.5657, 0.2954], ["O", 0.2831, 0.0617, 0.716], ["Mg", 0.2504, 0.6998, 0.1749], ["Y", 0.2879, 0.5555, 0.6136], ["O", 0.2289, 0.401, 0.152], ["O", 0.4784, 0.853, 0.4128], ["Mg", 0.6173, 0.7146, 0.0055], ["O", 0.7763, 0.0659, 0.2688], ["Mg", 0.7174, 0.6594, 0.3829], ["O", 0.2684, 0.2791, 0.8969], ["N", 0.2104, 0.9198, 0.3948], ["Mg", 0.6032, 0.3839, 0.0724], ["N", 0.1469, 0.4926, 0.4798], ["O", 0.7683, 0.7425, 0.5167], ["Mg", 0.9477, 0.0895, 0.9403], ["Y", 0.8757, 0.3383, 0.0339], ["O", 0.7982, 0.8898, 0.7065], ["N", 0.7822, 0.1595, 0.9514], ["O", 0.9327, 0.4494, 0.6306], ["O", 0.6182, 0.415, 0.5189], ["O", 0.5172, 0.176, 0.6094], ["O", 0.4925, 0.7716, 0.0951], ["O", 0.6259, 0.545, 0.0015], ["Mg", 0.3693, 0.9611, 0.3569], ["Mg", 0.2399, 0.6424, 0.8512], ["Mg", 0.4088, 0.7835, 0.5412], ["Mg", 0.7281, 0.1156, 0.1151], ["O", 0.4403, 0.3855, 0.0466], ["Mg", 0.826, 0.253, 0.8033], ["O", 0.1025, 0.6633, 0.2339], ["N", 0.2332, 0.8678, 0.1075], ["Mg", 0.8057, 0.9155, 0.5492], ["O", 0.8168, 0.4149, 0.8707], ["O", 0.042, 0.4218, 0.9385], ["Y", 0.2481, 0.434, 0.3344], ["Mg", 0.5319, 0.9431, 0.0765], ["Mg", 0.6745, 0.4909, 0.8554], ["O", 0.0607, 0.0717, 0.2734], ["O", 0.4323, 0.8926, 0.6668], ["Mg", 0.3299, 0.0168, 0.1053], ["O", 0.7152, 0.0445, 0.4998], ["O", 0.983, 0.1993, 0.8038]]}, "run_times": ["r²SCAN and HSE06 on the channel's crystal in our DFT code (8 atoms): 8 s on 16 vCPUs (Intel Xeon).", "melt, quench and vibrations of the glass with PET-MAD, 6 runs (123 atoms): 876 to 2,279 s each on 4 vCPUs (AMD EPYC, Intel Xeon).", "r²SCAN relaxation of the glass in our DFT code, 6 runs (123 atoms): 94 to 448 s each on 16 vCPUs (AMD EPYC, Intel Xeon).", "levels of the glass in our DFT code, once with HSE06 and twice with dielectric-dependent PBE0, 6 runs (123 atoms): 321 to 802 s each on 16 vCPUs (AMD EPYC, Intel Xeon).", "melt and quench of the insulator on the channel with PET-MAD, 10 runs (295 atoms): 813 to 1,459 s each on 16 vCPUs (AMD EPYC, Intel Xeon).", "r²SCAN relaxation of the stack in our DFT code, 10 runs (391 atoms): 237 to 589 s each on 16 vCPUs (AMD EPYC, Intel Xeon)."]}